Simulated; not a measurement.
{"formula": "Mg2GeS4", "space_group": "Pnma", "property": "point defect", "of": {"defect": "Sb on Ge's site"}, "method": {"name": "HSE06 supercell at one k-point, with the atoms held where r²SCAN left them after a search in PBEsol, and corrected for its size", "program": "VASP 6.6.1, with our DFT code for the band gap and the permittivities, and pydefect 0.10.1 for the correction", "known_error": "Twenty donors' levels were 0.13 eV from measured ones on average, but the eight deeper than 0.1 eV were 0.3 off and the worst 1.2."}, "notes": ["Charges from +1 to −1 were calculated, in a supercell of 56 atoms whose images lie 9.6 Å apart. There, at one mean-value k-point, away from Γ, VASP relaxed eleven defect structures with PBEsol, and then, with r²SCAN, the best at each charge that the defect held. A relaxation stops, often at its first step in the second functional, once it is predicted to gain under 4 meV more in the first or 8 meV in the second, and that gain is counted. One that runs out of steps may have up to 50 meV left. The size correction (after Kumagai and Oba) uses a static permittivity of 8.8 to 10.0 by axis.", "Only the nearest neighbours are listed, so longer bonds may be left out.", "The remaining notes are on the crystal's structure and ground state.", "The gap in r²SCAN is typically 20 to 30% too narrow, by our tests."], "caution": "Some of these results are doubtful; see the notes after them.", "structure": {"cell": {"a": 12.83, "b": 7.463, "c": 6.024}, "sites": [["Mg", "4a", 0, 0, 0], ["Mg", "4c", 0.2307, 0.25, 0.4957], ["Ge", "4c", 0.4107, 0.25, 0.913], ["S", "4c", 0.0685, 0.25, 0.744], ["S", "4c", 0.4075, 0.25, 0.2763], ["S", "8d", 0.167, 0.5179, 0.2492]], "relaxed_in": "r²SCAN", "starting_structure": "a calculated one from the Materials Project"}, "values": {"host_band_gap_eV": 3.5, "stable_charges": [1, 0, -1], "transition_levels": [{"charges": "+1/0", "above_valence_band_eV": 2.13, "below_conduction_band_eV": 1.36}, {"charges": "0/-1", "above_valence_band_eV": 2.32, "below_conduction_band_eV": 1.18}]}, "ground_state": {"method": "r²SCAN", "program": "our DFT code", "energy_above_hull_meV_per_atom": 0, "magnetic_order": "none"}, "notes_on_the_results": {"notes": ["VASP then ran HSE06 on three of the defect's structures and on the perfect cell, with the atoms held. Those are the states that were stable in r²SCAN or might become so, and the hybrid hasn't tested any other charge. The valence-band top is the perfect cell's highest level, moved by r²SCAN's step from its k-point to the true top, and the gap of 3.5 eV is HSE06's by our DFT code.", "As the Fermi level rises through the gap, the defect's charge goes from +1 to 0, then −1. (+1/0) lies 2.13 eV above the valence-band top and 1.36 eV below the conduction-band bottom. (0/−1) lies 2.32 eV above the valence-band top and 1.18 eV below the conduction-band bottom.", "Counting from the valence-band top, the study from r²SCAN's energies, in the same gap, has (+1/0) at 2.05 eV; (0/−1) at 2.37 eV.", "At a charge of +1, it has 4 S at 2.32 to 2.36 Å, where Ge had 4 S at 2.19 to 2.23 Å. At a charge of 0, with one unpaired electron and 72% of the atoms' spin on two S and one Sb, it has 4 S at 2.44 to 2.50 Å, where Ge had 4 S at 2.19 to 2.23 Å. At a charge of −1, it has 4 S at 2.51 to 2.72 Å, where Ge had 4 S at 2.19 to 2.23 Å, and lies 0.5 Å off the site, and one S atom has moved 0.8 Å away from the defect's site.", "The charge 0 is stable by only 0.09 eV, which is within this method's error, so it may not be stable at all. HSE06 often makes so wide a gap too narrow, by a few tenths of an eV or, in the widest, by over 2 eV, so levels may lie further from one edge or both than is given, and one just inside the true gap may be missed."]}, "run_times": {"this_property": ["Our DFT code, r²SCAN single point (28 atoms, 18 k-points): 12 s on 4 vCPUs (AMD EPYC).", "Our DFT code, HSE06 single point with band energies (28 atoms, 18 k-points, bands at 1 k-point): 98 s on 32 vCPUs (AMD EPYC).", "Our DFT code, r²SCAN single point with band energies (28 atoms, 32 k-points, bands at 4 k-points): 22 s on 4 vCPUs (AMD EPYC).", "Our DFT code, r²SCAN DFPT Γ-point phonons, permittivity and Born charges with their ground state (28 atoms, 36 k-points, further k-points of its own for the field's response): 2.9 min on 16 vCPUs (AMD EPYC).", "pydefect, finite-size charge corrections, 12 runs: 2 to 3 s each on 4 vCPUs (AMD EPYC), summing to 28 s.", "Its runs, timed or not, include those on the perfect crystal, and the semilocal search for the defect's structures."]}}